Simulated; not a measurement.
{"formula": "CaLaNiRh", "space_group": "Amm2", "property": "Bader charges", "method": {"name": "r²SCAN, with Bader's analysis of the density", "program": "our DFT code", "known_error": "In our tests on over 100 crystals, our DFT code's and VASP's mean charges of an element differed by 0.01 e in the median, and by about 0.3 e at most, in perchlorates, where our DFT code's match a calculation with all the electrons."}, "notes": ["A Bader charge is not an oxidation state: in a salt it's usually smaller, and in an alloy it also counts how the atoms share the space.", "Our own script averages the atoms' charges, and gives any maximum of the density on a bond between two like atoms of a non-metal or metalloid to those atoms.", "Electrons between the atoms, as in an electride, count as an atom's unless the density has a maximum there."], "values": {"mean_charges_e": {"Ca": 1.29, "La": 1.23, "Ni": -1.02, "Rh": -1.5}, "mean_basin_volumes_Å3": {"Ca": 14.7, "La": 24.3, "Ni": 24.0, "Rh": 27.7}}, "structure": {"cell": {"a": 4.125, "b": 4.074, "c": 10.793}, "sites": [["Ca", "2a", 0, 0, 0], ["La", "2b", 0.5, 0, 0.2816], ["Ni", "2b", 0.5, 0, 0.5779], ["Rh", "2a", 0, 0, 0.7082]], "relaxed_in": "r²SCAN", "starting_structure": "a calculated one from the Alexandria database"}, "ground_state": {"method": "r²SCAN", "program": "our DFT code", "energy_above_hull_meV_per_atom": 63, "magnetic_order": "none"}, "run_times": {"this_property": ["Our DFT code, r²SCAN single point with Bader charges (4 atoms, 2,304 k-points): 49 s on 4 vCPUs (AMD EPYC)."]}}